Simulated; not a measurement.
{"material": "amorphous SiO₂/largely crystalline HfO₂ with an oxide layer of 75% Zr and 25% Ti", "family": "dipole layers between amorphous silica and largely crystalline hafnia", "design": {"dopant": "Zr", "codopant": "Ti", "share": 25}, "added_cations_1e14_per_cm2": {"Ti": 1.81, "Zr": 5.44}, "method": "Learned potentials made this structure. NEP89 quenched the two films, and PET-MAD relaxed them, and then, with every mass set to 25 u, melted the middle of the stack at 5000 K, held it at 3200 K for 4.5 ps, cooled it to 1400 K in 9 ps and then to 100 K, and relaxed it. r²SCAN at 500 eV (PAW, Γ point, dipole correction) then relaxed it for up to 12 steps, towards 0.12 eV/Å. Atoms tagged 0 stayed where the potentials put them, and those tagged 2 moved as one body. The undoped stacks' and crystalline oxides' values were calculated beforehand in the DFT code, with the same PAW files. A threshold shift is the vacuum step of a blank, which is the same stack with a layer of HfO₂, less this stack's.", "check_against_measurements": "This method missed its check: for six elements, differences between mean shifts were 0.32 V off, where 0.25 was allowed and predicting no change gives 0.44. That supports a large change's direction, and not its size. The other quantities are unchecked. Measured with Ti alone, in other stacks: about +0.25 V for 1 nm of its oxide (Maeng et al., Applied Physics Letters 96, 082905, 2010). No measured shift was compared for Zr.", "limits": "There is no silicon channel, gate metal or fixed charge, and the layer was put at the interface by hand. The potentials have no explicit long-range electrostatics. PET-MAD's energies favour large dipoles more than r²SCAN's do, so it probably exaggerates differences between layers. The slab's free faces can set its gap. The melt's height is fixed by an assumed volume for each oxide, which the added thickness mostly repeats.", "note": "This is one small glass. Its step scatters from glass to glass by 0.6 to 1.2 V, depending on the layer, so only the mean of many is a prediction. A state's shares are as the DFT code divides it among the atoms, and another division would give other shares.", "zero_of_the_shifts": "The blank only adds HfO₂ to HfO₂, which should shift nothing, yet its vacuum step lies 0.26 ± 0.05 V from that of the stack with no layer, for an unknown cause. So the zero of these shifts is unsure by about that much, and those from the blank were mostly more negative than the measured ones. This layer's mean shift is negative from the blank and positive from the stack with no layer, so the calculation doesn't show which way it moves a threshold.", "threshold_shift_of_all_cells_V": {"mean": -0.047, "standard_error": 0.061, "cells": 127, "mean_from_the_stack_with_no_layer": 0.218}, "r2SCAN": {"vacuum_step_hafnia_less_silica_eV": -1.728, "slab_gap_eV": 3.272, "highest_filled_state_shares": {"O": 0.95, "Si": 0.0, "Hf": 0.04, "Zr": 0.0, "Ti": 0.0}, "lowest_empty_state_shares": {"O": 0.2, "Si": 0.01, "Hf": 0.03, "Zr": 0.04, "Ti": 0.72}, "threshold_shift_V": 0.184, "largest_force_left_eV_per_angstrom": 0.068, "dopants": {"Ti": {"effective_coordination_number": 4.22, "oxygen_bond_angstrom": 1.866, "share_of_its_oxygens_on_Si": 0.33, "share_of_its_oxygens_on_Hf": 0.78}, "Zr": {"effective_coordination_number": 5.73, "oxygen_bond_angstrom": 2.114, "share_of_its_oxygens_on_Si": 0.28, "share_of_its_oxygens_on_Hf": 0.79}}, "Si_O_Si_bridges": 41, "oxygens_on_one_Si": 14, "O_O_bonds": 0}, "structure_from_the_learned_potentials": {"cell_angstrom": [10.5, 10.5, 29.0], "elements": "O Si Si Si O O O Si O O O O O O O Si O O Si Si O O Si O O Si O O Si O Si O Si O Si O O O Si O O O O O Si Si O O O Si O O O O Si O O Si O O O O O Si O Si O Si Si Si O O O O O Hf O Hf O O Hf Hf Hf Hf Hf O O O Hf O O O O Hf O Hf O O O O O O O O O O O O O Hf O Hf Hf O Hf Hf O O O O Hf Hf O O O Hf O O Hf O Hf Hf Hf O O O Hf O O O O Hf O O O O Zr Ti O O O O O Zr Ti O O O O Zr Zr O Zr O O Zr O O", "tags": "111010100110101011000100100011101000011111101111011010101000010100111010111121111111212121222221221212221222122122211111211122211122221122122121111111111111111111111111", "positions_angstrom": [[9.815, 8.017, 14.32], [6.032, 9.649, 10.207], [0.462, 10.228, 10.992], [6.634, 8.382, 7.365], [3.328, 2.1, 11.109], [3.826, 2.789, 8.68], [7.06, 10.132, 11.375], [9.465, 2.589, 8.132], [0.504, 2.255, 7.668], [10.456, 2.776, 18.001], [10.451, 8.853, 10.296], [0.215, 10.23, 7.626], [5.116, 8.378, 10.794], [9.564, 5.928, 5.945], [5.054, 0.456, 9.831], [0.152, 10.073, 5.99], [10.444, 3.638, 11.559], [8.202, 2.375, 12.353], [8.408, 1.641, 5.696], [4.251, 2.934, 7.14], [5.741, 6.997, 7.366], [2.528, 8.33, 13.893], [5.97, 5.375, 7.287], [7.142, 5.053, 6.224], [7.531, 4.733, 11.045], [5.689, 0.572, 5.958], [8.088, 7.968, 6.821], [10.138, 7.206, 8.255], [9.388, 2.418, 11.259], [6.784, 9.898, 14.426], [6.151, 4.48, 10.253], [8.391, 1.663, 7.33], [3.24, 2.386, 12.694], [6.766, 9.087, 8.807], [2.854, 0.858, 6.003], [1.548, 0.157, 5.331], [4.211, 0.313, 5.288], [9.779, 0.796, 11.432], [10.019, 7.357, 9.849], [9.326, 5.836, 12.54], [5.07, 5.629, 10.634], [4.04, 6.618, 12.653], [3.554, 3.955, 13.054], [4.683, 4.481, 6.84], [8.73, 7.462, 15.334], [3.032, 5.487, 13.264], [5.705, 2.952, 10.483], [9.112, 2.458, 9.68], [3.076, 2.492, 6.078], [7.897, 3.21, 14.639], [0.403, 6.133, 10.486], [6.43, 4.784, 8.723], [8.507, 7.116, 10.397], [9.149, 4.119, 7.736], [8.009, 6.166, 11.63], [2.651, 0.53, 7.614], [4.272, 1.422, 13.448], [9.586, 7.378, 6.722], [9.504, 0.503, 5.297], [8.792, 3.213, 5.297], [6.974, 1.133, 5.107], [1.249, 0.613, 9.846], [6.045, 9.573, 6.452], [4.488, 1.992, 9.98], [5.433, 1.809, 6.994], [8.686, 4.574, 6.242], [1.126, 9.82, 12.385], [5.216, 6.948, 11.577], [0.185, 5.239, 11.833], [1.196, 0.878, 8.247], [1.742, 8.063, 16.266], [10.424, 8.464, 5.825], [8.4, 3.1, 20.224], [5.929, 0.135, 17.028], [3.317, 7.924, 18.33], [8.44, 6.926, 18.208], [10.172, 1.34, 22.078], [4.786, 1.446, 18.208], [4.957, 7.972, 20.26], [6.788, 5.542, 18.135], [5.189, 0.783, 15.07], [10.277, 3.801, 19.77], [10.099, 9.286, 19.727], [6.762, 9.4, 19.84], [6.672, 5.119, 23.466], [1.467, 2.742, 20.294], [4.924, 9.071, 23.831], [2.968, 2.918, 18.143], [4.924, 7.703, 22.36], [7.913, 3.711, 16.248], [3.168, 3.868, 21.881], [6.672, 6.586, 22.072], [10.176, 3.868, 21.884], [10.172, 5.117, 23.469], [3.17, 1.339, 22.075], [6.285, 8.759, 16.138], [4.92, 3.821, 23.831], [1.425, 9.067, 23.832], [6.567, 8.152, 18.219], [10.171, 6.587, 22.076], [3.912, 1.737, 16.285], [1.424, 3.82, 23.843], [1.422, 1.01, 23.893], [8.422, 1.014, 23.892], [1.208, 0.407, 15.622], [8.419, 6.265, 23.89], [6.679, 3.866, 21.883], [4.923, 1.012, 23.885], [4.944, 4.229, 15.901], [4.923, 2.453, 22.36], [6.68, 9.116, 21.877], [0.848, 9.277, 14.309], [1.422, 7.702, 22.358], [1.421, 6.264, 23.89], [8.423, 7.704, 22.358], [10.0, 4.162, 16.587], [7.176, 7.2, 14.889], [10.28, 7.774, 18.337], [6.28, 2.71, 18.136], [1.497, 8.322, 20.188], [10.172, 10.364, 23.464], [3.331, 9.294, 19.781], [2.966, 0.306, 18.517], [6.708, 6.902, 12.253], [3.174, 6.588, 22.076], [6.675, 10.367, 23.462], [10.174, 9.116, 21.876], [8.406, 10.386, 19.775], [6.536, 3.843, 19.647], [8.372, 7.765, 20.125], [1.422, 2.455, 22.367], [8.424, 2.457, 22.365], [3.172, 10.364, 23.462], [8.428, 3.822, 23.842], [1.28, 2.954, 15.855], [9.414, 5.13, 18.48], [3.171, 5.116, 23.467], [6.676, 1.338, 22.073], [4.81, 2.673, 20.198], [4.924, 6.264, 23.893], [8.426, 9.07, 23.834], [3.091, 4.102, 19.788], [3.172, 9.116, 21.875], [9.761, 0.416, 14.038], [4.926, 5.195, 19.962], [9.578, 3.132, 14.63], [7.924, 0.434, 13.052], [3.27, 7.78, 15.38], [7.155, 4.508, 14.044], [1.701, 2.082, 13.202], [8.415, 8.452, 16.611], [5.11, 7.011, 16.382], [4.427, 9.341, 15.378], [4.991, 6.671, 18.572], [0.507, 1.805, 14.494], [3.024, 5.8, 14.869], [1.388, 5.305, 19.681], [0.4, 0.128, 18.599], [9.013, 6.07, 16.153], [3.05, 4.129, 16.361], [6.545, 5.311, 15.803], [1.145, 5.324, 16.794], [1.511, 1.324, 17.526], [1.495, 5.492, 12.734], [7.038, 1.832, 14.514], [1.561, 6.798, 18.144], [5.126, 0.002, 19.708], [3.384, 5.421, 17.968]]}, "structure_after_r2SCAN": {"cell_angstrom": [10.5, 10.5, 29.0], "elements": "O Si Si Si O O O Si O O O O O O O Si O O Si Si O O Si O O Si O O Si O Si O Si O Si O O O Si O O O O O Si Si O O O Si O O O O Si O O Si O O O O O Si O Si O Si Si Si O O O O O Hf O Hf O O Hf Hf Hf Hf Hf O O O Hf O O O O Hf O Hf O O O O O O O O O O O O O Hf O Hf Hf O Hf Hf O O O O Hf Hf O O O Hf O O Hf O Hf Hf Hf O O O Hf O O O O Hf O O O O Zr Ti O O O O O Zr Ti O O O O Zr Zr O Zr O O Zr O O", "tags": "111010100110101011000100100011101000011111101111011010101000010100111010111121111111212121222221221212221222122122211111211122211122221122122121111111111111111111111111", "positions_angstrom": [[9.941, 8.123, 14.274], [6.08, 9.7, 10.202], [0.489, 10.268, 10.982], [6.634, 8.382, 7.365], [3.357, 2.136, 11.098], [3.826, 2.789, 8.68], [7.126, 10.204, 11.352], [9.465, 2.589, 8.132], [0.504, 2.255, 7.668], [10.618, 2.947, 17.992], [10.438, 8.912, 10.286], [0.215, 10.23, 7.626], [5.164, 8.451, 10.819], [9.564, 5.928, 5.945], [5.097, 0.496, 9.82], [0.152, 10.073, 5.99], [10.506, 3.707, 11.513], [8.284, 2.463, 12.367], [8.408, 1.641, 5.696], [4.251, 2.934, 7.14], [5.741, 6.997, 7.366], [2.672, 8.495, 13.851], [5.97, 5.375, 7.287], [7.142, 5.053, 6.224], [7.559, 4.764, 11.044], [5.689, 0.572, 5.958], [8.088, 7.968, 6.821], [10.138, 7.206, 8.255], [9.449, 2.483, 11.248], [6.885, 10.016, 14.399], [6.173, 4.518, 10.259], [8.391, 1.663, 7.33], [3.307, 2.458, 12.671], [6.766, 9.087, 8.807], [2.854, 0.858, 6.003], [1.548, 0.157, 5.331], [4.211, 0.313, 5.288], [9.827, 0.857, 11.442], [10.036, 7.406, 9.843], [9.369, 5.879, 12.532], [5.116, 5.692, 10.623], [4.066, 6.69, 12.618], [3.618, 4.028, 13.036], [4.683, 4.481, 6.84], [8.865, 7.585, 15.306], [3.083, 5.555, 13.244], [5.716, 2.996, 10.5], [9.12, 2.474, 9.683], [3.076, 2.492, 6.078], [8.01, 3.318, 14.628], [0.462, 6.226, 10.499], [6.43, 4.784, 8.723], [8.532, 7.14, 10.397], [9.149, 4.119, 7.736], [8.04, 6.194, 11.632], [2.651, 0.53, 7.614], [4.36, 1.518, 13.427], [9.586, 7.378, 6.722], [9.504, 0.503, 5.297], [8.792, 3.213, 5.297], [6.974, 1.133, 5.107], [1.273, 0.646, 9.843], [6.045, 9.573, 6.452], [4.518, 2.021, 9.974], [5.433, 1.809, 6.994], [8.686, 4.574, 6.242], [1.182, 9.868, 12.358], [5.261, 7.01, 11.563], [0.236, 5.306, 11.82], [1.196, 0.878, 8.247], [1.872, 8.177, 16.214], [10.424, 8.464, 5.825], [8.544, 3.311, 20.211], [6.048, 0.296, 16.996], [3.448, 8.105, 18.315], [8.593, 7.102, 18.178], [10.327, 1.621, 22.059], [4.932, 1.621, 18.182], [5.111, 8.184, 20.234], [6.933, 5.712, 18.103], [5.299, 0.93, 15.048], [10.426, 3.998, 19.742], [10.25, 9.468, 19.688], [6.914, 9.587, 19.8], [6.827, 5.4, 23.448], [1.627, 2.967, 20.282], [5.078, 9.352, 23.812], [3.097, 3.096, 18.123], [5.078, 7.984, 22.342], [8.051, 3.85, 16.228], [3.322, 4.149, 21.862], [6.827, 6.867, 22.053], [10.33, 4.149, 21.865], [10.326, 5.398, 23.451], [3.325, 1.62, 22.057], [6.409, 8.905, 16.108], [5.074, 4.102, 23.812], [1.579, 9.348, 23.814], [6.713, 8.319, 18.182], [10.326, 6.868, 22.058], [4.03, 1.902, 16.261], [1.579, 4.102, 23.824], [1.576, 1.291, 23.874], [8.577, 1.295, 23.873], [1.345, 0.526, 15.591], [8.573, 6.546, 23.871], [6.834, 4.147, 21.865], [5.078, 1.293, 23.866], [5.07, 4.385, 15.881], [5.077, 2.734, 22.341], [6.834, 9.397, 21.859], [0.96, 9.395, 14.296], [1.576, 7.983, 22.339], [1.576, 6.545, 23.872], [8.577, 7.985, 22.34], [10.141, 4.298, 16.556], [7.31, 7.323, 14.876], [10.431, 7.928, 18.328], [6.404, 2.913, 18.1], [1.646, 8.553, 20.185], [10.327, 10.645, 23.445], [3.481, 9.489, 19.753], [3.106, 0.503, 18.512], [6.743, 6.936, 12.257], [3.328, 6.869, 22.057], [6.829, 10.648, 23.444], [10.329, 9.398, 21.858], [8.555, 10.565, 19.708], [6.686, 4.043, 19.603], [8.517, 7.975, 20.098], [1.576, 2.736, 22.348], [8.579, 2.738, 22.346], [3.326, 10.645, 23.444], [8.582, 4.103, 23.823], [1.4, 3.082, 15.817], [9.549, 5.299, 18.457], [3.326, 5.397, 23.449], [6.83, 1.619, 22.054], [4.953, 2.894, 20.174], [5.078, 6.545, 23.874], [8.58, 9.352, 23.815], [3.248, 4.3, 19.754], [3.326, 9.397, 21.857], [9.862, 0.514, 14.053], [5.084, 5.406, 19.935], [9.686, 3.242, 14.603], [8.018, 0.518, 13.023], [3.402, 7.91, 15.319], [7.256, 4.611, 14.033], [1.774, 2.153, 13.171], [8.565, 8.597, 16.568], [5.239, 7.161, 16.351], [4.548, 9.481, 15.367], [5.13, 6.862, 18.541], [0.597, 1.906, 14.48], [3.108, 5.912, 14.838], [1.538, 5.504, 19.648], [0.534, 0.26, 18.497], [9.175, 6.214, 16.136], [3.174, 4.27, 16.342], [6.676, 5.448, 15.782], [1.288, 5.449, 16.789], [1.655, 1.486, 17.483], [1.537, 5.537, 12.746], [7.151, 1.938, 14.522], [1.706, 6.954, 18.11], [5.283, 0.198, 19.673], [3.535, 5.595, 17.941]]}, "run_times": ["melt and quench of 2 cells with the learned potential PET-MAD, 64 runs (168 atoms): 2,771 to 4,837 s each on 4 vCPUs (AMD EPYC, Intel Xeon).", "r²SCAN relaxation, 128 runs (168 atoms): 106 to 725 s each on 16 vCPUs (AMD EPYC, Intel Xeon).", "HSE06 single point, 4 runs (168 atoms): 511 to 561 s each on 16 vCPUs (AMD EPYC)."]}